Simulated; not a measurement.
{"formula": "V14MoAu", "space_group": "P4/mmm", "property": "Mössbauer parameters", "of": {"nucleus": "197Au"}, "method": {"name": "r²SCAN", "program": "dft", "known_error": "Those of linear gold(I) were 11 to 38% too small, and those of square-planar gold(III) up to 1.9 mm/s off, most of all where the measured one is near zero. These runs use the DFT code's usual PAW data, as the ground state did."}, "notes": ["The hyperfine field rests on the calculated magnetic order, leaves out its orbital and dipolar parts, which can be as large, and isn't given as a value. It has hardly been tested at this nucleus, and may be several times off.", "Spin–orbit coupling is left out, which can move the gradients at and beside Au. In our tests it moved some heavy elements' by next to nothing, and Bi's in Bi₂Se₃ by over half.", "The gradients are those of the magnetic state, whose order, uneven filling of the orbitals or slight distortion can give a site a gradient or an asymmetry that the structure's symmetry forbids.", "The line was fitted to shifts from −1.47 to +2.45 mm/s, so one outside that range may be further off."], "caution": "The crystal's structure or ground state is in some doubt; see the notes after the results.", "values": {"sites": {"Au": {"isomer_shift_mm_per_s": null, "quadrupole_splitting_mm_per_s": 0.22, "Vzz_1e21_V_per_m2": 1.94, "asymmetry": 0.67, "Vzz_axis": "along c", "contact_hyperfine_field_T": null}}}, "structure": {"cell": {"a": 6.01, "c": 6.052}, "sites": [["V", "1a", 0, 0, 0], ["V", "1c", 0.5, 0.5, 0], ["V", "2e", 0, 0.5, 0.5], ["V", "2f", 0, 0.5, 0], ["V", "8r", 0.2438, 0.2438, 0.2401], ["Mo", "1b", 0, 0, 0.5], ["Au", "1d", 0.5, 0.5, 0.5]], "relaxed_in": "r²SCAN", "starting_structure": "a guess, made by putting other elements into another crystal's structure, and relaxing or resizing it with learned potentials"}, "ground_state": {"method": "r²SCAN", "program": "dft", "energy_above_hull_meV_per_atom": 0, "magnetic_order": "antiferromagnetic"}, "notes_on_the_results": {"notes": ["The parameters are for atoms at rest. Velocities are for the γ ray of 77.3 keV. The splitting has the sign of eQVzz, for the ground level's tabulated quadrupole moment Q of +547 mb (Stone, IAEA, INDC(NDS)-0833, 2021).", "At Au the isomer shift comes out as +5.55 mm/s.", "At Au, a coarser mesh of k-points changes the quadrupole splitting by 0.01 mm/s.", "At Au the calculation gives a contact hyperfine field of zero.", "By Löwdin's projections in the DFT code, Au's d orbitals hold 9.42 electrons, and dxy + dx²−y² − (dxz + dyz)/2 − dz² is 0.00, with z along the axis of Vzz. These counts move charge from anions to cations, so they compare only between sites with like neighbours, and to about 0.03 electron. A positive imbalance makes Vzz more positive, but uneven p orbitals, which aren't counted, often outweigh it.", "The isomer shift is against a source in Pt, from the density at the nucleus by a straight line that is fitted to the measured shifts of 12 sites. It misses those by nearly a fifth of their range, so the shift isn't given as a value.", "The remaining notes are on the crystal's structure and ground state.", "Only some starts reach its moments, and DFT often gives such a metal moments that the real one lacks, so this one's may not be real.", "In its magnetic order, a distortion strains the crystal by up to 1.0% and shifts atoms by up to 0.01 Å, which is averaged out in the structure that is given."]}, "run_times": {"this_property": ["r²SCAN single point with electric field gradients (32 atoms, 6×6×6 k-mesh, spin-polarised): 5.6 min on 16 vCPUs (Intel Xeon).", "r²SCAN single point with electric field gradients on a coarser k-mesh as a check (32 atoms, 5×5×5 k-mesh, spin-polarised): 2.9 min on 16 vCPUs (Intel Xeon).", "r²SCAN single point (32 atoms, 8×8×8 k-mesh, spin-polarised): 4.8 min on 16 vCPUs (AMD EPYC).", "Together these used 3.5 vCPU-hours."]}}